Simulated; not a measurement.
{"formula": "Sr6Au5Sb", "space_group": "Immm", "property": "Mössbauer parameters", "of": {"nucleus": "197Au"}, "method": {"name": "r²SCAN", "program": "dft", "known_error": "Those of linear gold(I) were 11 to 38% too small, and those of square-planar gold(III) up to 1.9 mm/s off, most of all where the measured one is near zero."}, "notes": ["Spin–orbit coupling is left out, which can move the gradients at and beside Au and Sb. In our tests it moved some heavy elements' by next to nothing, and Bi's in Bi₂Se₃ by over half.", "The line was fitted to shifts from −1.47 to +2.45 mm/s, so one outside that range may be further off."], "caution": "Some of these results are doubtful; see the notes after them.", "values": {"sites": {"Au1": {"isomer_shift_mm_per_s": null, "quadrupole_splitting_mm_per_s": -1.4, "Vzz_1e21_V_per_m2": -12.3, "asymmetry": 0.67, "Vzz_axis": "along c"}, "Au2": {"isomer_shift_mm_per_s": null, "quadrupole_splitting_mm_per_s": 0.4, "Vzz_1e21_V_per_m2": 3.77, "asymmetry": 0.21, "Vzz_axis": "along a"}, "Au3": {"isomer_shift_mm_per_s": null, "quadrupole_splitting_mm_per_s": -0.6, "Vzz_1e21_V_per_m2": -5.61, "asymmetry": 0.11, "Vzz_axis": "along b"}}}, "structure": {"cell": {"a": 5.409, "b": 7.749, "c": 16.458}, "sites": [["Sr", "4g", 0, 0.2449, 0], ["Sr", "8l", 0, 0.2518, 0.3319], ["Au", "2b", 0, 0.5, 0.5], ["Au", "4i", 0, 0, 0.1657], ["Au", "4j", 0.5, 0, 0.3274], ["Sb", "2c", 0.5, 0.5, 0]], "relaxed_in": "r²SCAN", "starting_structure": "a calculated one from the Alexandria database"}, "ground_state": {"method": "r²SCAN", "program": "dft", "energy_above_hull_meV_per_atom": 66, "magnetic_order": "none"}, "notes_on_the_results": {"notes": ["The parameters are for atoms at rest. Velocities are for the γ ray of 77.3 keV. The splitting has the sign of eQVzz, for the ground level's tabulated quadrupole moment Q of +547 mb (Stone, IAEA, INDC(NDS)-0833, 2021). A site's number counts its element's sites in the structure's order.", "At Au1 the isomer shift comes out as +7.01 mm/s.", "At Au2 the isomer shift comes out as +6.67 mm/s.", "At Au2, a coarser mesh of k-points changes the quadrupole splitting by 0.08 mm/s.", "At Au3 the isomer shift comes out as +7.04 mm/s.", "At Au3, a coarser mesh of k-points changes the quadrupole splitting by 0.08 mm/s.", "By Löwdin's projections in the DFT code, Au1's d orbitals hold 9.73 electrons, and dxy + dx²−y² − (dxz + dyz)/2 − dz² is +0.01, with z along the axis of Vzz; Au2's d orbitals hold 9.72 electrons, and dxy + dx²−y² − (dxz + dyz)/2 − dz² is 0.00, with z along the axis of Vzz; Au3's d orbitals hold 9.73 electrons, and dxy + dx²−y² − (dxz + dyz)/2 − dz² is +0.01, with z along the axis of Vzz. These counts move charge from anions to cations, so they compare only between sites with like neighbours, and to about 0.03 electron. A positive imbalance makes Vzz more positive, but uneven p orbitals, which aren't counted, often outweigh it.", "The isomer shift is against a source in Pt, from the density at the nucleus by a straight line that is fitted to the measured shifts of 12 sites. It misses those by nearly a fifth of their range, so the shift isn't given as a value."]}, "run_times": {"this_property": ["r²SCAN single point with electric field gradients (12 atoms, 540 k-points): 56 s on 4 vCPUs (Intel Xeon).", "r²SCAN single point with electric field gradients on a coarser k-mesh as a check (12 atoms, 243 k-points): 41 s on 4 vCPUs (Intel Xeon).", "r²SCAN single point (12 atoms, 243 k-points): 26 s on 4 vCPUs (AMD EPYC).", "Together these used 8.2 vCPU-minutes."]}}